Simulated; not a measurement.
{"formula": "SnBiSb2", "space_group": "P4/mmm", "property": "Mössbauer parameters", "of": {"nucleus": "119Sn"}, "method": {"name": "r²SCAN+rVV10", "program": "dft", "known_error": "In our tests its isomer shifts missed 27 measured ones by 0.12 mm/s on average, and its splittings were typically a quarter off, and too large for tin(II)."}, "notes": ["The parameters are for atoms at rest. Velocities are for the γ ray of 23.87 keV. The splitting has the sign of eQVzz, for the excited level's tabulated quadrupole moment Q of −132 mb (Stone, IAEA, INDC(NDS)-0833, 2021).", "The isomer shift is against CaSnO₃ or SnO₂, from the density at the nucleus by a straight line that is fitted to the measured shifts of 27 sites. How well it ranks similar crystals hasn't been tested.", "Spin–orbit coupling is left out, which can move the gradients at and beside Sn, Bi and Sb. In our tests it moved some heavy elements' by next to nothing, and Bi's in Bi₂Se₃ by over half."], "structure": {"cell": {"a": 4.396, "c": 6.226}, "sites": [["Sn", "1a", 0, 0, 0], ["Bi", "1d", 0.5, 0.5, 0.5], ["Sb", "1b", 0, 0, 0.5], ["Sb", "1c", 0.5, 0.5, 0]], "relaxed_in": "r²SCAN+rVV10", "starting_structure": "a calculated one from the Alexandria database"}, "values": {"sites": {"Sn": {"isomer_shift_mm_per_s": 2.58, "quadrupole_splitting_mm_per_s": -0.02}}}, "ground_state": {"method": "r²SCAN+rVV10", "program": "dft", "energy_above_hull_meV_per_atom": 42, "magnetic_order": "none"}, "notes_on_the_results": {"notes": ["At Sn, a coarser mesh of k-points changes the quadrupole splitting by 0.02 mm/s.", "So its gradient, in 10²¹ V/m², isn't given as a value: Vzz = +0.23 along c (towards a neighbouring Sb) and η = 0.", "By Löwdin's projections, Sn's valence shell holds 1.64 s and 2.32 p electrons, of which the p orbital along the axis of Vzz holds 0.78 electrons, and the two across it 0.77 each on average. These counts move charge from anions to cations, so they compare only between sites with like neighbours, and to about 0.03 electron. In our tests an imbalance of under 0.2 electron followed the gradient poorly. In a few test crystals an s electron was worth about +3.6 mm/s of shift, and a p electron −0.4."]}, "run_times": {"this_property": ["r²SCAN+rVV10 single point with electric field gradients, 2 runs (4 atoms): 7 s (3,042 k-points) and 10 s (8,112 k-points) on 16 vCPUs (AMD EPYC).", "r²SCAN+rVV10 single point (4 atoms, 1,694 k-points): 38 s on 4 vCPUs (Intel Xeon).", "Together these used 7.1 vCPU-minutes."]}}